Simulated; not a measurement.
{"formula": "ZnAs2", "space_group": "P2_1/c", "property": "the gap and the moments in a hybrid functional", "method": {"name": "a hybrid functional, starting from the crystal as relaxed in r²SCAN", "program": "dft", "settings": {"hybrid": "B3LYP"}, "run_in": "B3LYP", "as_run": ["The DFT code calculated the crystal as relaxed in r²SCAN, with no atom moved, in B3LYP, which has 20% exact exchange at every range, with parameters fitted to molecules."], "in_general": "Bands and any moments are made self-consistent in the hybrid from the ground state's magnetic order, with atoms held and without spin–orbit coupling. The less a crystal screens, the more exact exchange it needs. In our tests against 125 nonmagnetic solids' measured gaps, HSE06 was mostly nearer where PBE0 gave under 5 eV, which averaged 0.5 too wide. PBE0 was nearer above. Beyond 6.5 eV both fell short. The DFT code gives the levels and the moments, and our own scripts find the band edges among them."}, "notes": ["The DFT code calculated the crystal as relaxed in r²SCAN, with no atom moved, in B3LYP, which has 20% exact exchange at every range, with parameters fitted to molecules."], "values": {"band_gap_by_B3LYP_in_eV": 1.27}, "structure": {"cell": {"a": 9.274, "b": 7.69, "c": 8.015, "beta": 102.48}, "sites": [["Zn", "4e", 0.0817, 0.2493, 0.3946], ["Zn", "4e", 0.3888, 0.6002, 0.2232], ["As", "4e", 0.067, 0.7442, 0.8924], ["As", "4e", 0.2377, 0.5127, 0.4329], ["As", "4e", 0.2434, 0.5082, 0.9364], ["As", "4e", 0.3852, 0.5759, 0.7194]], "relaxed_in": "r²SCAN", "starting_structure": "a measured one from the Crystallography Open Database"}, "notes_on_the_results": {"notes": ["Band gap (B3LYP): 1.27 eV, direct, at Γ. r²SCAN's own gap is 0.52 eV, and direct."]}, "run_times": {"this_calculation": ["B3LYP single point (24 atoms, 30 k-points): 45 s on 32 vCPUs (AMD EPYC).", "B3LYP single point with band energies (24 atoms, 30 k-points, bands at 3 k-points): 68 s on 32 vCPUs (AMD EPYC).", "Together these used 60 vCPU-minutes."]}}